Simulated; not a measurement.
{"formula": "Sc2MoMn3", "space_group": "C2/m", "property": "altermagnetism and spin splitting", "method": {"name": "r²SCAN", "program": "dft", "known_error": "Its classing of a given order agreed with a second analysis for all 137 antiferromagnets in our tests, so it is as sure as the calculated order and structure."}, "notes": ["The remaining notes are on the crystal's structure and ground state.", "r²SCAN can give a metal moments that are too large, or that the real one lacks, and can choose the wrong order.", "r²SCAN's large moments on Mn made several metals' volumes over 5% too large in our tests."], "caution": "The crystal's structure or ground state is in some doubt; see the notes after the results.", "values": {"is_altermagnet": false, "largest_spin_moment_within_a_sphere_μB": 3.31}, "structure": {"cell": {"a": 9.134, "b": 5.228, "c": 5.15, "beta": 124.24}, "sites": [["Sc", "4i", 0.3751, 0, 0.6267], ["Mo", "2a", 0, 0, 0], ["Mn", "2c", 0, 0, 0.5], ["Mn", "4e", 0.25, 0.25, 0]], "relaxed_in": "r²SCAN", "starting_structure": "a calculated one from the Alexandria database"}, "ground_state": {"method": "r²SCAN", "program": "dft", "energy_above_hull_meV_per_atom": 71, "magnetic_order": "antiferromagnetic"}, "notes_on_the_results": {"notes": ["In the calculated order, spins are opposed in all of the Mn2–Mn2 pairs at 2.61 Å and in half of the Mn1–Mn2 pairs at 2.63 Å. An element's sites are numbered as they come in the structure. The real crystal's pattern can be another.", "It isn't an altermagnet, since a translation takes one spin's atoms to the other's, which makes the two spins' bands the same at every k-point. None of the orders that were searched is one.", "The remaining notes are on the crystal's structure and ground state.", "In its magnetic order, a distortion shifts atoms by up to 0.06 Å, which is averaged out in the structure that is given."]}}